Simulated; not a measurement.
{"film": "amorphous sp²-bonded BN", "guest": "Cd", "method": "Plane-wave PAW DFT in our DFT code, at Γ, in fixed periodic cells with one added atom of the guest. Many starts were proposed by a learned potential, and r²SCAN found every structure here, with a cutoff of 330 eV, coarse grids and a held total spin. Energies are single points at those structures, with a free spin and the program's search for lower electronic states, in r²SCAN, r²SCAN+rVV10 and PBEsol at 570 eV, and in HSE06 and DD-PBE0 at 510 eV. (The cutoffs are smooth, and the program's warnings quote their upper ends, 10% higher.) Another method may prefer another site, spin or path than r²SCAN's. DD-PBE0 is PBE0 with 1/ε∞ of exact exchange, here 0.27. A full shell with a wide gap was tested for a magnetic state only in r²SCAN. There is no spin–orbit coupling, and no thermal or zero-point term. A cell's highest filled and lowest empty Kohn–Sham levels are given where they lie at the guest, shifted for its images, which can put them outside the gap.", "cells": "The film is modelled by 5 periodic cells, with no surface, which were chosen from 12 for a low energy and a wide gap. Each was built from chosen groups, with no dangling bond, by Wooten, Winer and Weaire's bond switching on our own rough springs, at a chosen 2.1 g/cm³, so its chemistry is assumed, and a deposited film has more defects. The learned potential PET-MAD-S 1.6 then relaxed each, with or without a brief anneal, and kept whichever of 20 or more local disturbances lowered it, and r²SCAN+rVV10 relaxed it to zero stress. This record uses 3 of them.", "check_against_measurements": "We found no measured energy of solution or charge level to check these against. Ten ions' bonds in silica, two silicate glasses and As₂Se₃ were a mean of 3.7% from those in X-ray absorption, and mostly too long, which missed our mark of 3%. The measured ions have compensating charges nearby, which these lack, and six are in a glass of another composition.", "known_errors": "Cells scatter by a median 0.14 eV, and in 10 trials another seed's first search moved the stablest energy by a mean of 0.15 eV (each about 6% of a typical one), and at worst by 0.65 eV. In cells four times as large, 9 energies at charge +1 moved by a mean of 0.02 eV (about 1%), 16 at +2 by 0.10 eV (2%), and 10 at higher charges by 0.25 eV (5%), and at worst by 0.53 eV. About a tenth of charged sites have a potential that is centred away from the guest, and can be further off. VASP's r²SCAN, at the same structures, differed from 21 energies of solution by a mean of 0.04 eV (1.5%). A search twice as hard found a site over 0.1 eV lower for 16 of 81 charges, and ended that much higher for 3. Real films have rarer and deeper sites, and other defects, than a few small cells do, and their density may differ.", "film_alone": {"atoms_in_a_cell": {"B": 66, "N": 66}, "density_g_per_cm3": 2.14, "r²SCAN_permittivity_at_Γ_as_a_median_of_three_cells": {"static": 5.74, "optical": 3.69}, "gap_at_Γ_eV": {"r²SCAN": 2.53, "r²SCAN+rVV10": 2.5, "PBEsol": 1.99, "HSE06": 3.39, "DD-PBE0": 4.33}, "flaws_summed_over_these_cells": {"B with 4 bonds": 2}}, "definitions": "An energy of solution is that of moving one atom from its own crystal (hcp Cd, relaxed in each semilocal method on a dense mesh), or from the vacuum, to the lowest site found in a cell. Any electrons go to or from the middle of that method's gap. A real contact sets another Fermi level, and each eV higher adds the charge × 1 eV, so a negative energy needn't mean that the metal dissolves. A charge is the whole cell's, and needn't be the guest's oxidation state. Its images are corrected by Kumagai and Oba's scheme. Charges from 0 to +2 were tried. A learned potential relaxed over 100 starts in a cell, in its voids and its bonds, and at each charge r²SCAN relaxed the lowest few and some others. In cell 2 r²SCAN also started from low sites found there for Mn. The guest replaces no atom, so a slow reaction with the film could end lower. A charge has values only if r²SCAN leaves no loose electron, hole or spin in the film in at least half of the cells, though the film's own bonds may take up or give a pair of electrons. A level under 0 or over the gap lies in a band. Two of the film's atoms count as bonded up to 0.33 Å over their covalent radii's sum, unless both are Si, Ge, B or P and they share two or more N, O or C neighbours. A bond is listed as broken or made only if their distance also changes by over 0.5 Å, and a metal's contacts with metals, Si or Ge aren't listed.", "stablest_charge_at_mid-gap": {"r²SCAN": "0", "r²SCAN+rVV10": "0", "PBEsol": "0", "HSE06": "0", "DD-PBE0": "0"}, "its_mean_energy_of_solution_eV": {"from_its_crystal": {"r²SCAN": 0.75, "r²SCAN+rVV10": 0.59, "PBEsol": 0.68}, "from_the_free_atom": {"r²SCAN": -0.32, "r²SCAN+rVV10": -0.74, "PBEsol": -0.51, "HSE06": 0.03, "DD-PBE0": 0.01}}, "mean_charge_levels_over_the_valence_edge_eV": {"r²SCAN": {"+2/0": 0.68}, "r²SCAN+rVV10": {"+2/0": 0.66}, "PBEsol": {"+2/0": 0.41}, "HSE06": {"+2/0": 1.31}, "DD-PBE0": {"+2/0": 1.8}}, "methods_agree_on": {"the_stablest_charge": true, "the_sign_from_its_crystal": true, "the_sign_from_the_free_atom": false}, "by_charge": {"0": {"mean_from_its_crystal_eV": {"r²SCAN": 0.75, "r²SCAN+rVV10": 0.59, "PBEsol": 0.68}, "mean_from_the_free_atom_eV": {"r²SCAN": -0.32, "r²SCAN+rVV10": -0.74, "PBEsol": -0.51, "HSE06": 0.03, "DD-PBE0": 0.01}, "r²SCAN_lowest_sites": {"cell 1": {"from_its_crystal_eV": 0.11, "film's_bonds_changed": {"broken": {"B–N": 1}, "made": {"B–N": 2}}, "neighbours_Å": "B 2.25, N 2.35, N 2.47", "guest's_Bader_charge_e": 0.65, "cell's_moment_μB": 0, "lowest_empty_level": {"over_the_film's_valence_edge_eV": 2.18, "share_on_the_guest": 0.45}}, "cell 2": {"from_its_crystal_eV": 1.22, "film's_bonds_changed": {"broken": {"B–N": 2}, "made": {"B–N": 2}}, "neighbours_Å": "B 2.18, N 2.29, N 2.55, B 2.66, B 2.80", "guest's_Bader_charge_e": 0.55, "cell's_moment_μB": 0, "atoms_within_3.6_Å_of_the_guest_xyz": "B 0.27 -2.12 -0.45; N -0.26 2.28 0.12; N 2.05 1.24 0.86; B 1.30 2.22 0.00; B -0.42 0.16 2.62; B -1.22 -1.18 -2.22; N -0.54 -2.34 -1.57; B -1.14 2.35 1.28; N -0.71 1.57 2.39; N 0.99 -0.09 2.83; B 1.68 1.11 2.32; N -0.40 -0.33 -3.09; N -1.33 -0.95 2.68; N 1.46 -2.91 -0.01; B -1.17 2.92 -0.85; B 3.25 0.40 0.36; N -2.34 2.10 -1.24; N 3.17 -1.09 0.41; B -0.46 -2.16 2.70; B -0.39 1.19 -3.31; N 1.78 2.87 -1.12; N -0.20 -3.14 1.67; B 0.90 -1.14 -3.26; N -2.65 -1.24 -2.06; B 2.73 -2.28 -0.47"}, "cell 3": {"from_its_crystal_eV": 0.92, "film's_bonds_changed": {"broken": {"B–N": 2}, "made": {"B–N": 3}}, "neighbours_Å": "none (the nearest is B at 2.94)", "guest's_Bader_charge_e": 0.14, "cell's_moment_μB": 0, "highest_filled_level": {"over_the_film's_valence_edge_eV": 0.2, "share_on_the_guest": 0.53}, "atoms_within_3.6_Å_of_the_guest_xyz": "B 1.03 2.15 -1.72; B 0.55 -3.02 -0.59; N -0.29 2.41 -2.22; N -0.45 -2.85 -1.68; N 0.01 -3.27 0.75; B 1.10 1.71 2.72; N 0.76 2.80 1.83; N 1.60 3.01 -0.64; B -0.99 0.32 3.36; N 1.90 1.39 -2.68; N -0.98 -1.14 3.24"}}}, "+1": {"mean_from_its_crystal_eV": {"r²SCAN+rVV10": 1.35}, "mean_from_the_free_atom_eV": {"r²SCAN+rVV10": 0.02, "PBEsol": 0.32, "HSE06": 0.64, "DD-PBE0": 0.59}, "r²SCAN_lowest_sites": {"cell 1": {"charge_correction_in_that_eV": 0.28, "film's_bonds_changed": {"broken": {"B–N": 2}, "made": {"B–N": 3}}, "neighbours_Å": "N 2.33, N 2.38, B 2.77", "guest's_Bader_charge_e": 0.74, "cell's_moment_μB": 1.0, "guest's_Hirshfeld_moment_μB": 0.42, "highest_filled_level": {"over_the_film's_valence_edge_eV": 0.52, "share_on_the_guest": 0.38}, "lowest_empty_level": {"over_the_film's_valence_edge_eV": 1.35, "share_on_the_guest": 0.37}, "atoms_within_3.6_Å_of_the_guest_xyz": "N -1.16 1.51 -1.34; N -2.01 -1.00 0.78; N 0.55 0.10 -2.69; B 2.17 -0.87 1.48; B -0.21 1.32 -2.51; B -1.56 -1.11 2.19; B -0.32 2.42 1.76; B 0.16 -1.33 -2.73; N 2.63 0.53 1.49; B -1.77 -2.48 0.52; N 2.51 -1.80 0.36; N -0.94 -2.93 -0.56; B -1.09 2.92 -0.79; B -2.62 1.27 -1.37; N -0.69 3.21 0.55; B -3.26 -0.77 -0.01; N -0.66 -2.25 2.43; N -3.20 -0.11 -1.28; N 1.66 -1.37 2.72; N 1.10 2.55 2.21; N -1.29 1.90 2.75"}, "cell 2": {"charge_correction_in_that_eV": 0.28, "film's_bonds_changed": {"broken": {"B–N": 1}, "made": {"B–N": 2}}, "neighbours_Å": "N 2.29", "guest's_Bader_charge_e": 0.69, "cell's_moment_μB": 1.0, "guest's_Hirshfeld_moment_μB": 0.52, "highest_filled_level": {"over_the_film's_valence_edge_eV": 0.16, "share_on_the_guest": 0.49}, "lowest_empty_level": {"over_the_film's_valence_edge_eV": 1.13, "share_on_the_guest": 0.48}}, "cell 3": {"from_its_crystal_eV": 1.36, "charge_correction_in_that_eV": 0.29, "film's_bonds_changed": "none", "neighbours_Å": "N 2.44, N 2.55", "guest's_Bader_charge_e": 0.71, "cell's_moment_μB": 1.0, "guest's_Hirshfeld_moment_μB": 0.6, "highest_filled_level": {"over_the_film's_valence_edge_eV": 0.19, "share_on_the_guest": 0.52}, "lowest_empty_level": {"over_the_film's_valence_edge_eV": 1.22, "share_on_the_guest": 0.56}}}}, "+2": {"mean_from_its_crystal_eV": {"r²SCAN": 1.93, "r²SCAN+rVV10": 1.77, "PBEsol": 1.85}, "mean_from_the_free_atom_eV": {"r²SCAN": 0.86, "r²SCAN+rVV10": 0.44, "PBEsol": 0.66, "HSE06": 0.81, "DD-PBE0": 0.74}, "r²SCAN_lowest_sites": {"cell 1": {"from_its_crystal_eV": 2.12, "charge_correction_in_that_eV": 1.15, "film's_bonds_changed": {"broken": {"B–N": 2}, "made": {"B–N": 3}}, "neighbours_Å": "N 2.28, N 2.36, N 2.41, N 2.65", "guest's_Bader_charge_e": 1.19, "cell's_moment_μB": 0, "lowest_empty_level": {"over_the_film's_valence_edge_eV": 0.69, "share_on_the_guest": 0.38}}, "cell 2": {"from_its_crystal_eV": 1.19, "charge_correction_in_that_eV": 0.94, "film's_bonds_changed": {"broken": {"B–N": 2}, "made": {"B–N": 2}}, "neighbours_Å": "N 2.12, N 2.21, N 2.50", "guest's_Bader_charge_e": 1.16, "cell's_moment_μB": 0}, "cell 3": {"from_its_crystal_eV": 2.47, "charge_correction_in_that_eV": 1.14, "film's_bonds_changed": "none", "neighbours_Å": "N 2.35, N 2.39, N 2.66", "guest's_Bader_charge_e": 1.22, "cell's_moment_μB": 0, "lowest_empty_level": {"over_the_film's_valence_edge_eV": -0.04, "share_on_the_guest": 0.52}, "atoms_within_3.6_Å_of_the_guest_xyz": "N 1.72 -1.44 -0.71; N -0.34 -2.02 1.23; N -2.45 0.25 0.99; N -0.46 -2.44 -1.39; B -0.86 -2.76 0.01; B -1.44 -1.56 2.12; B 0.99 -2.43 -1.61; N -1.04 2.72 -1.02; B 0.85 -2.46 2.04; B 2.99 -0.81 -1.19; B -2.17 0.64 2.43; N 2.57 1.84 -1.02; B 2.41 -2.28 0.36; B -3.12 1.21 0.13; N -1.38 -0.41 3.06; N -2.97 1.05 -1.33; B -2.08 2.06 -1.85; N 2.20 -2.04 1.77; B 1.99 2.90 -0.23"}}}}, "doubts": ["Some of these results are doubtful; see the notes after them."], "notes_on_the_results": {"doubts": ["No lower charge than the stablest was tried.", "At charge 0 in cell 1, the guest binds to or undoes a flaw of the cell's own (B with 4 bonds), which may hold some of the charge, and may be rarer in a real film.", "At charge 0 in cell 1, a site that was lower only by the film's own settling was passed over.", "At charge 0 in cell 2, the film ends 2.75 eV lower in r²SCAN once the guest is taken out again, and that gain isn't counted.", "At charge 0 in cell 3, the film ends 0.75 eV lower in r²SCAN once the guest is taken out again, and that gain isn't counted.", "At charge +1 in cell 1, a site that was lower only by the film's own settling was passed over.", "At charge +1 in cell 1, the film ends 0.60 eV lower in r²SCAN once the guest is taken out again, and that gain isn't counted.", "At charge +1 in cell 2, the film ends 2.75 eV lower in r²SCAN once the guest is taken out again, and that gain isn't counted.", "At charge +2 in cell 1, the film ends 0.60 eV lower in r²SCAN once the guest is taken out again, and that gain isn't counted.", "At charge +2 in cell 2, the film ends 1.92 eV lower in r²SCAN once the guest is taken out again, and that gain isn't counted."]}, "run_times": ["the guest's starting places, by geometry alone, 3 runs: 13 to 22 s each on 4 vCPUs (AMD EPYC 9755).", "relaxations with a learned potential, and not DFT, 18 runs (133 atoms): 6 to 29 s each on one shared H100.", "relaxations at each charge, in r²SCAN at the searches' cutoff, in our DFT code, 3 runs (133 atoms): 69 to 86 s each on one H100.", "relaxations at each charge, in r²SCAN at the searches' cutoff, in our DFT code, 6 runs (133 atoms): 80 to 557 s each on 4 vCPUs (AMD EPYC 9755).", "single points in r²SCAN, then r²SCAN+rVV10, then PBEsol, with the search for lower states, in our DFT code, 12 runs (132 to 133 atoms): 33 to 218 s each on 8 vCPUs (AMD EPYC, AMD EPYC 9755).", "single points in HSE06, then DD-PBE0, with the search for lower states, in our DFT code, 3 runs (132 atoms): 12 to 15 s each on one H200.", "relaxations of the film with the guest taken out, in r²SCAN at the searches' cutoff, in our DFT code, 9 runs (132 atoms): 74 to 542 s each on 4 vCPUs (AMD EPYC 9755).", "single points in r²SCAN, with the search for lower states, in our DFT code, 9 runs (132 atoms): 37 to 122 s each on 8 vCPUs (AMD EPYC 9755).", "single points in HSE06, then DD-PBE0, with the search for lower states, in our DFT code, 9 runs (133 atoms): 13 to 30 s each on one H100.", "the free atom in r²SCAN, in our DFT code (1 atoms): 21 s on 8 vCPUs (AMD EPYC).", "the free atom in r²SCAN+rVV10, in our DFT code (1 atoms): 33 s on 8 vCPUs (AMD EPYC).", "the free atom in PBEsol, in our DFT code (1 atoms): 8 s on 8 vCPUs (AMD EPYC).", "the free atom in HSE06, in our DFT code (1 atoms): 29 s on 8 vCPUs (AMD EPYC).", "the free atom in DD-PBE0, in our DFT code (1 atoms): 70 s on 8 vCPUs (AMD EPYC 9755).", "the guest's own crystal, relaxed in r²SCAN, in our DFT code (2 atoms): 21 s on 8 vCPUs (AMD EPYC).", "the guest's own crystal, relaxed in r²SCAN+rVV10, in our DFT code (2 atoms): 26 s on 8 vCPUs (AMD EPYC).", "the guest's own crystal, relaxed in PBEsol, in our DFT code (2 atoms): 16 s on 8 vCPUs (AMD EPYC)."]}